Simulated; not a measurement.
{"property": "adsorption energy", "adsorbate": "HNMe2", "adsorbate_name": "dimethylamine", "adsorbate_formula": "C2H7N", "surface": "bare Mo(110)", "series": ["Adsorption of ammonia and the methylamines on bare Mo(110), changing the number of methyl groups", "Adsorption of the secondary amines on bare Mo(110), changing the alkyl groups", "Adsorption of HNMe2 on the close-packed faces of bare metals, changing the metal", "Adsorption of HNMe2 on the metals, nitrides and oxides that meet in selective deposition, changing the surface"], "definition": "The energy of the slab with one adsorbate, less those of the relaxed clean slab and the free adsorbate, so that a negative one means binding. It has no zero-point, thermal or spin–orbit term.", "method": "Plane-wave PAW DFT, with a dipole correction and Gaussian smearing of 0.2 eV, extrapolated to none. r²SCAN+rVV10 relaxed the slabs at a cutoff of 570 eV with a Γ-centred 3×3 mesh. rev-vdW-DF2 and vdW-DF2 each relaxed the lowest structure and its references again, with no search of its own (so a looser form may be lower in it) and with the slab scaled to its own lattice, at 510 eV (570 for vdW-DF2). The free adsorbate is in a box, at Γ with 0.01 eV of smearing, relaxed from a conformer that the learned potential OrbMol chose. The DFT code's cutoffs are the middle of a smooth edge, and its single points have its search for lower electronic states. The slab's runs have no spin.", "slab": "The slab was cut from the bulk crystal, with 4 atomic layers. The lowest 2 are held at the bulk's places. Its cell has 64 Mo, and one adsorbate on one side, which is 0.89 per nm².", "search": "The learned potential PET-MAD with D3 and another learned potential proposed poses from 240 starts and 72 further moves. DFT took a few steps in 8 trials, and went on to relax 4. The search was for the whole molecule, and didn't look for its reactions, whose products may lie much lower. Starts were put in contact, so a barrier may lie between the gas and a structure here.", "known_errors": "Against 16 measured energies of NH₃ and small organic molecules on Cu, Ag, Au and Pt, r²SCAN+rVV10 failed our check. It missed them by 0.22 eV on average (31% of their mean), always binding too strongly, and changes between like cases by 0.22 eV (42%). The other methods' errors in the energies were 11% in rev-vdW-DF2, 34% in vdW-DF2 and 55% in RPBE (4 cases). Against the RPA on its own structures, on Cu, Ru, Mo and TiN, r²SCAN+rVV10 bound molecules more strongly by 0.42 eV on average (44%, in 38 cases), and atoms and radicals by 0.45 eV (12%, in 17). rev-vdW-DF2 did so by 21% and 13%. In 70 random cases, two searches that were at least as thorough as this one differed by over 0.05 eV in five (by up to 1.2 eV, or about 50%), and in a sixth only one of them found a minimum with the molecule whole. So a lower structure is missed in a few per cent or more. In 25 cases, 1.3 to 2 times the area moved the energy by 0.02 eV on average (1%), and 0.19 at most. On ten metallic faces two more held layers moved CO's and O's energies by 0.06 eV on average (2%), and by 0.13 at most.", "adsorption_energy_eV": {"r²SCAN+rVV10": -1.45, "rev-vdW-DF2": -1.31, "vdW-DF2": -1.0}, "agreement": "The 3 functionals agree on the sign. They span 0.45 eV, or 31% of r²SCAN+rVV10's value.", "log10_of_the_desorption_rate_per_s": {"about": "Only an estimate, which takes the binding energy for the barrier. Its prefactor of 1e16 per second is assumed, and could be off by two or three powers of ten. Each 0.1 eV of error in the energy is about another, and r²SCAN+rVV10 mostly binds too strongly, so the true rate is probably higher, and may lie outside the range. A reaction may come first.", "150 °C": {"r²SCAN+rVV10": -1, "range_over_the_functionals": [-1, 4]}, "300 °C": {"r²SCAN+rVV10": 3, "range_over_the_functionals": [3, 7]}}, "in_r²SCAN+rVV10": {"geometry": {"about": "A bond here is a distance within 0.4 Å of the sum of two covalent radii, or 0.3 Å with H.", "binding": "Its N is bonded to 1 Mo of the surface.", "bonds_to_the_surface": {"adsorbate N (which had bonds to 2 C and 1 H) to surface Mo": {"ang": [2.32], "bond_index_ICOBI": [0.34]}}, "height_of_its_lowest_N_over_the_outermost_Mo_ang": 2.45, "its_most_changed_bonds_free_and_adsorbed_ang": {"C–N": [[1.452, 1.475], [1.452, 1.474]]}, "angles_free_and_adsorbed_deg": {"at its bonded N": [[109.4, 109.4, 112.1], [107.2, 107.7, 110.0]]}, "largest_move_in_the_slab_but_for_H_ang": {"Mo": 0.14}, "shortest_distance_to_its_periodic_images_ang": 6.71}, "parts_of_the_energy_eV": {"straining_the_slab": 0.11, "straining_the_adsorbate": 0.03, "joining_the_two_in_those_shapes": -1.59}, "rVV10's_term_within_the_whole_eV": -0.35, "bader_charges_e": {"net_on_the_adsorbate's_atoms": 0.01, "at_its_closest_bonds_before_and_after": {"adsorbate N (which had bonds to 2 C and 1 H)": [-1.03, -1.09], "surface Mo": [-0.07, 0.2]}}, "dipole_of_the_free_adsorbate_debye": 0.97, "work_function_clean_and_covered_eV": [4.74, 3.84], "d_band_centre_of_the_clean_site_from_the_fermi_level_eV": {"Mo": -0.22}, "other_relaxed_structures": [{"binding": "Its N is bonded to 1 Mo of the surface.", "closest_bonds": ["adsorbate N (which had bonds to 2 C and 1 H) to surface Mo, 2.33 Å"], "energy_from_the_same_zero_eV": -1.42}], "structure": {"about": "In Å, from the slab's nearest atom, with z along the outward normal.", "cell_ang": [[10.891, 0.0, 0.0], [-3.63, 10.268, 0.0], [0.0, 0.0, 28.0]], "adsorbate": ["C -0.12 1.34 2.97", "N -0.12 0.02 2.32", "C 0.80 -0.89 3.02", "H -0.89 1.98 2.52", "H -0.32 1.24 4.05", "H 0.86 1.81 2.83", "H -1.06 -0.37 2.41", "H 0.69 -1.90 2.62", "H 0.59 -0.91 4.10", "H 1.83 -0.56 2.86"], "nearest_atoms_of_the_slab": ["Mo 0.00 0.00 0.00", "Mo -0.93 2.58 -0.15", "Mo 0.89 -2.57 -0.15", "Mo -2.75 -0.01 -0.16", "Mo 2.71 0.01 -0.15", "Mo 1.82 2.58 -0.15", "Mo -1.84 -2.58 -0.14", "Mo -3.65 2.57 -0.14", "Mo 3.62 -2.56 -0.14", "Mo -1.83 5.14 -0.14"]}}, "as_the_other_functionals_relaxed_it": {"rev-vdW-DF2": {"lattice_longer_by_percent": 0.1, "bond_from_its_N_to_Mo_ang": 2.33}, "vdW-DF2": {"lattice_longer_by_percent": 2.7, "bond_from_its_N_to_Mo_ang": 2.45}}, "orbital_levels_from_the_vacuum_eV": {"about": "An empty level within 1.2 eV of the vacuum is left out.", "r²SCAN+rVV10": {"free_adsorbate": {"highest_filled": -5.28}}}, "runs_below": "They are those on the slab with its adsorbate, and any that ran out of memory. The references' had like inputs, and are left out with their warnings. The first steps were stopped after six on purpose, which the DFT code can call a failure.", "run_times": ["relaxations with a learned potential, and not DFT, 2 runs (74 atoms): 1 to 19 s each on one shared H100.", "anneals by molecular dynamics, and relaxations with a learned potential, and not DFT (74 atoms): 34 s on one shared H100.", "search for poses with the learned potential PET-MAD-S 1.6.0 and D3 (74 atoms): 466 s on 16 vCPUs (AMD EPYC).", "r²SCAN+rVV10 first steps from several poses in the DFT code, 2 runs (74 atoms): 1,185 to 1,480 s each on 8 vCPUs (AMD EPYC).", "r²SCAN+rVV10 relaxation, 4 runs (74 atoms): 106 to 1,207 s each on 8 vCPUs (AMD EPYC).", "run in the DFT code that needed more memory, 2 runs: 310 to 362 s each on 8 vCPUs (AMD EPYC).", "r²SCAN+rVV10 single point (74 atoms): 284 s on 16 vCPUs (AMD EPYC).", "r²SCAN+rVV10 single point (74 atoms): 285 s on 8 vCPUs (AMD EPYC).", "rev-vdW-DF2 relaxation (74 atoms): 509 s on 8 vCPUs (AMD EPYC).", "rev-vdW-DF2 single point (74 atoms): 85 s on 8 vCPUs (AMD EPYC).", "vdW-DF2 relaxation (74 atoms): 489 s on 8 vCPUs (AMD EPYC).", "vdW-DF2 single point (74 atoms): 62 s on 16 vCPUs (AMD EPYC)."]}